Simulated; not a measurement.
{"material": "Hf0.5Zr0.5O2 with Te on 12.5% of the cation sites, stress-free", "wanted": "its permittivity, stiffness and piezoelectric constants", "series": ["Hf0.5Zr0.5O2 with 4 X on cation sites, in a cell of 32 formula units, stress-free: the element X changes", "Hf0.5Zr0.5O2 with n Te on cation sites, in a cell of 32 formula units, stress-free: the number n changes", "Fluorite oxides with 4 Te on cation sites, in a cell of 32 formula units, stress-free: the host changes"], "method": "Plane-wave PAW DFT in our DFT code, at 0 K, in a neutral periodic cell of 32 formula units, Hf14Zr14Te4O64, with a smooth cutoff centred at 570 eV (510 in HSE06). Structures were searched with the learned potential PET-MAD, and relaxed on the forces of r²SCAN+rVV10. The cations are in one fixed quasi-random arrangement. The search for the tetragonal phase leans against forms in which Hf and Zr lose their eighth bond, so such a form can lie lower. The cell's edges are relaxed and its angles held, but for the monoclinic one. Values in r²SCAN, PBEsol, LDA and HSE06 are each relaxed again in that functional, on its own lattice. Gaps are between the last filled and the first empty level on four k-points that include Γ, after a search for lower electronic states. Optical permittivities and Born charges are by perturbation theory, on k-points that our DFT code refines. The ions' harmonic response, the stiffness and the Berry phases are by finite differences on the k-point (¼, ¼, ¼), and in HSE06 on those four points.", "definitions": "Permittivities are relative and at fixed strain, stiffnesses are at fixed field, and piezoelectric constants are the proper ones. All are those of one domain, with no part from moving walls, hopping defects or a change of phase. Axes 1, 2 and 3 are x, y and z, which lie along or near each cell's a, b and c. In the polar phase a is the long axis, and c points along the polarisation as counted from the fluorite structure. The tetragonal phase has a cell like the fluorite's, and its fourfold axis is that of its largest shift, which is usually a. d33f is along c, with the plane across it clamped. A mean is a third of the trace. The effective polar frequency is that at which one vibration with all the Born charges' strength would give the ions' part of the permittivity. The shifts are means along axis 3, for a field or a strain along it, and linearity is tested only there. Coordinations are Hoppe's effective ones.", "known_errors": ["Mean errors of r²SCAN+rVV10 against measurements at room temperature, with marks that were set beforehand: monoclinic and polar fluorites' static permittivity, 17% on 4 values (mark 25%); bulk yttria-stabilised zirconia's static permittivity, 21% on 4 values (mark 20%) and 44% on 1 change with doping, which misses; doped tetragonal and cubic films' static permittivity, 41% on 6 values (mark 25%), which misses; yttria-stabilised zirconia's optical permittivity, 9% on 1 value (mark 10%).", "For HfO2 and its alloys alone, the sizes were off by these amounts: static permittivity −31 to +145% (8 values).", "For ZrO2 and its alloys alone, the sizes were off by these amounts: static permittivity −11 to +27% (6 values); optical permittivity +9% (1 value).", "Laboratories differ by up to about half on these permittivities. Stiffnesses, piezoelectric constants, strained films and uncompensated vacancies weren't checked against measurements.", "Against denser k-meshes, in one or two doped cells, the semilocal permittivities, stiffnesses and e33 moved by 0.2% at most, and the shears' e by under 2%, but the one k-point splits tetragonal HfO2's two equal principal values by up to 6%.", "In 16 polar cells VASP, along our DFT code's patterns of shifts, differed on average by 2.9% in the ions' part of ε33, 3.7% in e33 and 0.6% in C33.", "In 3 doped hafnias, the standard deviation between two or three quasi-random arrangements was 0 to 2% in the monoclinic phase's mean static permittivity, 1 to 5% in the polar one's, 18 to 39% in the tetragonal one's and 7 to 43% in e33.", "In 5 doped zirconias, the standard deviation between two or three quasi-random arrangements was 0 to 1% in the monoclinic phase's mean static permittivity, 1 to 10% in the polar one's, 2 to 7% in the tetragonal one's and 3 to 32% in e33."], "doubts": ["Some of these results are doubtful; see the notes after them."], "phases": {"polar orthorhombic (Pca2₁)": {"mean_static_permittivity": {"r²SCAN+rVV10": 27.6, "r²SCAN": 29.3, "PBEsol": 28.3, "LDA": 26.4, "HSE06": 32.7}, "static_permittivity_11_22_33": {"r²SCAN+rVV10": [29.5, 28.0, 25.2], "r²SCAN": [32.4, 29.1, 26.4], "PBEsol": [28.4, 30.3, 26.1], "LDA": [26.3, 28.5, 24.5], "HSE06": [42.7, 28.2, 27.0]}, "mean_optical_permittivity": {"r²SCAN+rVV10": 5.16, "r²SCAN": 5.13, "PBEsol": 5.67, "LDA": 5.67, "HSE06": 4.78}, "e33_C_per_m2": {"r²SCAN+rVV10": -0.79, "r²SCAN": -0.63, "PBEsol": -0.84, "LDA": -1.03, "HSE06": -0.41}, "e31_C_per_m2": {"r²SCAN+rVV10": -1.51, "r²SCAN": -1.69, "PBEsol": -1.53, "LDA": -1.33, "HSE06": -1.41}, "e32_C_per_m2": {"r²SCAN+rVV10": -1.08, "r²SCAN": -1.04, "PBEsol": -1.19, "LDA": -1.19, "HSE06": -0.87}, "e15_C_per_m2": {"r²SCAN+rVV10": -0.4, "r²SCAN": -0.49, "PBEsol": -0.38, "LDA": -0.31, "HSE06": -0.54}, "e24_C_per_m2": {"r²SCAN+rVV10": 0.69, "r²SCAN": 0.7, "PBEsol": 0.62, "LDA": 0.62, "HSE06": 0.63}, "d33_pm_per_V": {"r²SCAN+rVV10": -0.7, "r²SCAN": 0.0, "PBEsol": -0.7, "LDA": -1.4, "HSE06": 0.4}, "d31_pm_per_V": {"r²SCAN+rVV10": -3.5, "r²SCAN": -4.5, "PBEsol": -3.5, "LDA": -2.3, "HSE06": -3.8}, "d32_pm_per_V": {"r²SCAN+rVV10": -1.3, "r²SCAN": -1.1, "PBEsol": -1.7, "LDA": -1.7, "HSE06": -1.0}, "d15_pm_per_V": {"r²SCAN+rVV10": -4.4, "r²SCAN": -5.7, "PBEsol": -4.4, "LDA": -3.3, "HSE06": -6.9}, "d24_pm_per_V": {"r²SCAN+rVV10": 7.5, "r²SCAN": 7.8, "PBEsol": 7.2, "LDA": 6.8, "HSE06": 6.9}, "d33f_pm_per_V": {"r²SCAN+rVV10": -2.24, "r²SCAN": -1.79, "PBEsol": -2.46, "LDA": -2.9, "HSE06": -1.16}, "C11_C22_C33_GPa": {"r²SCAN+rVV10": [357, 349, 352], "r²SCAN": [336, 342, 351], "PBEsol": [344, 343, 343], "LDA": [378, 363, 357], "HSE06": [331, 345, 355]}, "C23_C13_C12_GPa": {"r²SCAN+rVV10": [123, 114, 154], "r²SCAN": [118, 105, 142], "PBEsol": [122, 113, 147], "LDA": [131, 128, 166], "HSE06": [115, 99, 138]}, "C44_C55_C66_GPa": {"r²SCAN+rVV10": [92, 94, 115], "r²SCAN": [90, 88, 107], "PBEsol": [86, 88, 110], "LDA": [91, 96, 120], "HSE06": [92, 88, 91]}, "Hill_bulk_and_shear_moduli_GPa": {"r²SCAN+rVV10": [204, 104], "r²SCAN": [195, 100], "PBEsol": [199, 99], "LDA": [216, 106], "HSE06": [192, 99]}, "gap_eV": {"r²SCAN+rVV10": 3.39, "r²SCAN": 3.44, "PBEsol": 3.04, "LDA": 2.99, "HSE06": 4.28}, "lattice_constants_A": {"r²SCAN+rVV10": [5.307, 5.069, 5.077], "r²SCAN": [5.323, 5.082, 5.093], "PBEsol": [5.294, 5.065, 5.073], "LDA": [5.249, 5.028, 5.03], "HSE06": [5.311, 5.077, 5.088]}, "what_explains_them_in_r²SCAN+rVV10": {"volume_per_cation_site_A3": 34.14, "density_g_per_cm3": 8.071, "by_element": {"Te": {"coordination": 4.6, "bond_A": 2.065, "bader_charge_e": 2.47, "mean_born_charge_e": 5.54, "shift_against_O_pm_per_MV_per_cm": 0.72, "shift_against_O_pm_per_percent_of_strain": -1.09}, "Hf": {"coordination": 6.8, "bond_A": 2.137, "bader_charge_e": 2.73, "mean_born_charge_e": 5.32, "shift_against_O_pm_per_MV_per_cm": 0.76, "shift_against_O_pm_per_percent_of_strain": -0.84}, "Zr": {"coordination": 6.7, "bond_A": 2.149, "bader_charge_e": 2.69, "mean_born_charge_e": 5.38, "shift_against_O_pm_per_MV_per_cm": 0.82, "shift_against_O_pm_per_percent_of_strain": -0.74}, "O": {"coordination": 3.3, "bond_A": 2.134, "bader_charge_e": -1.34, "mean_born_charge_e": -2.69}}, "largest_shear_stress_that_the_held_shape_leaves_GPa": 0.6, "anions'_mean_polar_shift_A": 0.267, "effective_polar_frequency_per_cm": 282, "ions'_part_of_the_permittivity_33": {"linear": 20.1, "between fields of ±1 MV/cm": 20.1}, "with_the_ions_clamped": {"e33_C_per_m2": 0.64, "C33_GPa": 414}, "ions'_part_of_e33_C_per_m2": {"linear": -1.42, "between strains of ±0.5%": -1.43}}}, "tetragonal (P4₂/nmc)": {"mean_static_permittivity": {"r²SCAN+rVV10": 50.5, "r²SCAN": 31.5, "PBEsol": 45.2, "LDA": 38.9, "HSE06": 28.2}, "static_permittivity's_principal_values": {"r²SCAN+rVV10": [26.8, 52.8, 71.8], "r²SCAN": [25.0, 31.3, 38.2], "PBEsol": [28.1, 43.0, 64.6], "LDA": [29.1, 40.8, 46.9], "HSE06": [21.5, 27.6, 35.4]}, "mean_optical_permittivity": {"r²SCAN+rVV10": 5.12, "r²SCAN": 5.01, "PBEsol": 5.65, "LDA": 5.68, "HSE06": 4.61}, "gap_eV": {"r²SCAN+rVV10": 3.47, "r²SCAN": 3.64, "PBEsol": 3.09, "LDA": 3.07, "HSE06": 4.6}, "lattice_constants_A": {"r²SCAN+rVV10": [5.233, 5.137, 5.118], "r²SCAN": [5.297, 5.159, 5.13], "PBEsol": [5.214, 5.124, 5.111], "LDA": [5.155, 5.082, 5.071], "HSE06": [5.342, 5.156, 5.111]}, "share_of_Hf_and_Zr_with_eight_bonds_of_those_that_vacancies_allow": {"r²SCAN+rVV10": 0.39, "r²SCAN": 0.18, "PBEsol": 0.39, "LDA": 0.43, "HSE06": 0.04}, "no_value": {"r²SCAN+rVV10": "It's unstable against some strain, so nothing that rests on its stiffness is given."}, "what_explains_them_in_r²SCAN+rVV10": {"volume_per_cation_site_A3": 34.39, "density_g_per_cm3": 8.012, "by_element": {"Te": {"coordination": 4.4, "bond_A": 2.053, "bader_charge_e": 2.47, "mean_born_charge_e": 5.35, "shift_against_O_pm_per_MV_per_cm": 3.04}, "Hf": {"coordination": 6.4, "bond_A": 2.121, "bader_charge_e": 2.73, "mean_born_charge_e": 5.31, "shift_against_O_pm_per_MV_per_cm": 0.86}, "Zr": {"coordination": 6.6, "bond_A": 2.154, "bader_charge_e": 2.69, "mean_born_charge_e": 5.39, "shift_against_O_pm_per_MV_per_cm": 0.83}, "O": {"coordination": 3.2, "bond_A": 2.132, "bader_charge_e": -1.34, "mean_born_charge_e": -2.68}}, "largest_shear_stress_that_the_held_shape_leaves_GPa": 0.5, "anions'_mean_tetragonal_shift_along_a_b_c_A": [0.28, 0.03, 0.04], "effective_polar_frequency_per_cm": 195, "ions'_part_of_the_permittivity_33": {"linear": 38.8, "between fields of ±1 MV/cm": 41.2}}}, "monoclinic (P2₁/c)": {"mean_static_permittivity": {"r²SCAN+rVV10": 22.3, "r²SCAN": 22.9, "PBEsol": 23.3, "LDA": 22.2, "HSE06": 22.5}, "static_permittivity's_principal_values": {"r²SCAN+rVV10": [18.7, 22.9, 25.4], "r²SCAN": [19.0, 23.5, 26.1], "PBEsol": [20.0, 24.0, 25.9], "LDA": [19.1, 22.8, 24.8], "HSE06": [18.1, 22.5, 27.0]}, "mean_optical_permittivity": {"r²SCAN+rVV10": 4.97, "r²SCAN": 4.94, "PBEsol": 5.44, "LDA": 5.45, "HSE06": 4.59}, "Hill_bulk_and_shear_moduli_GPa": {"r²SCAN+rVV10": [199, 87]}, "gap_eV": {"r²SCAN+rVV10": 3.19, "r²SCAN": 3.26, "PBEsol": 2.88, "LDA": 2.82, "HSE06": 4.1}, "lattice_constants_A": {"r²SCAN+rVV10": [5.36, 5.159, 5.201], "r²SCAN": [5.382, 5.179, 5.204], "PBEsol": [5.351, 5.156, 5.196], "LDA": [5.304, 5.113, 5.159], "HSE06": [5.372, 5.179, 5.194]}, "what_explains_them_in_r²SCAN+rVV10": {"angles_deg": [90.0, 90.0, 99.1], "volume_per_cation_site_A3": 35.51, "density_g_per_cm3": 7.761, "by_element": {"Te": {"coordination": 4.3, "bond_A": 2.042, "bader_charge_e": 2.49, "mean_born_charge_e": 5.54, "shift_against_O_pm_per_MV_per_cm": 1.11}, "Hf": {"coordination": 6.7, "bond_A": 2.133, "bader_charge_e": 2.72, "mean_born_charge_e": 5.23, "shift_against_O_pm_per_MV_per_cm": 0.53}, "Zr": {"coordination": 6.8, "bond_A": 2.145, "bader_charge_e": 2.69, "mean_born_charge_e": 5.34, "shift_against_O_pm_per_MV_per_cm": 0.64}, "O": {"coordination": 3.3, "bond_A": 2.133, "bader_charge_e": -1.34, "mean_born_charge_e": -2.66}}, "effective_polar_frequency_per_cm": 314, "ions'_part_of_the_permittivity_33": {"linear": 20.2, "between fields of ±1 MV/cm": 20.2}}}}, "changes": {"from": "Hf0.5Zr0.5O2, stress-free", "the polar phase's mean static permittivity": {"r²SCAN+rVV10": 4.7, "r²SCAN": 5.7, "PBEsol": 4.1, "LDA": 3.7, "HSE06": 10.0, "methods_agree_on_the_sign": "yes"}, "the polar phase's e33, in C/m²": {"r²SCAN+rVV10": 0.73, "r²SCAN": 0.74, "PBEsol": 0.6, "LDA": 0.58, "HSE06": 0.94, "methods_agree_on_the_sign": "yes"}, "the polar phase's d33 with its plane clamped, in pm/V": {"r²SCAN+rVV10": 1.64, "r²SCAN": 1.69, "PBEsol": 1.36, "LDA": 1.26, "HSE06": 2.16, "methods_agree_on_the_sign": "yes"}, "the tetragonal phase's mean static permittivity": {"r²SCAN+rVV10": -9.7, "r²SCAN": -45.8, "PBEsol": -18.2, "LDA": -7.3, "HSE06": -34.7, "methods_agree_on_the_sign": "yes"}, "the monoclinic phase's mean static permittivity": {"r²SCAN+rVV10": 3.8, "r²SCAN": 4.1, "PBEsol": 3.9, "LDA": 3.7, "HSE06": 4.4, "methods_agree_on_the_sign": "yes"}}, "r²SCAN+rVV10_structure_of_the_polar_phase": {"cell_A": [[10.615, 0.0, 0.0], [0.0, 10.137, 0.0], [0.0, 0.0, 10.153]], "fractional_positions": {"Te": "0.9784 0.0083 0.9904; 0.7707 0.5054 0.7439; 0.4812 0.5039 0.4877; 0.5244 0.2402 0.2472", "Hf": "0.9830 0.9912 0.5032; 0.0178 0.7583 0.2493; 0.9885 0.4900 0.4994; 0.0211 0.2638 0.7509; 0.7339 0.7635 0.4975; 0.7362 0.2633 0.5060; 0.5096 0.7566 0.7491; 0.5198 0.7636 0.2478; 0.4820 0.4864 0.0072; 0.5136 0.2584 0.7499; 0.2646 0.9867 0.2497; 0.2347 0.7547 0.0006; 0.2307 0.7608 0.5003; 0.2371 0.2580 0.0005", "Zr": "0.0192 0.7607 0.7514; 0.9852 0.4852 0.0022; 0.0133 0.2562 0.2546; 0.7598 0.9871 0.7490; 0.7690 0.9826 0.2507; 0.7343 0.7553 0.0035; 0.7682 0.4928 0.2547; 0.7360 0.2657 0.9963; 0.4814 0.9857 0.9979; 0.4828 0.9899 0.5025; 0.2652 0.9914 0.7508; 0.2684 0.4877 0.7520; 0.2577 0.4891 0.2490; 0.2329 0.2573 0.5038", "O": "0.8619 0.8543 0.8747; 0.8826 0.8547 0.6256; 0.8684 0.8572 0.3811; 0.8681 0.8341 0.1379; 0.9393 0.5874 0.8155; 0.8127 0.5896 0.5734; 0.9334 0.5919 0.3244; 0.8133 0.5805 0.0560; 0.8854 0.3318 0.8864; 0.8894 0.3582 0.6257; 0.8704 0.3520 0.3797; 0.8835 0.3572 0.1324; 0.9383 0.0845 0.8178; 0.8169 0.0910 0.5727; 0.9336 0.0853 0.3187; 0.8155 0.0872 0.0656; 0.6106 0.8866 0.8747; 0.6314 0.8930 0.6240; 0.6195 0.8968 0.3753; 0.6308 0.8955 0.1245; 0.6858 0.6705 0.8001; 0.5629 0.6704 0.5554; 0.6880 0.6698 0.3150; 0.5672 0.6570 0.0712; 0.6016 0.3762 0.8907; 0.6424 0.3786 0.6414; 0.6403 0.4178 0.3916; 0.6346 0.3932 0.1315; 0.6817 0.1510 0.8269; 0.5658 0.1587 0.5656; 0.6878 0.1626 0.3176; 0.5663 0.1551 0.0811; 0.3664 0.8514 0.8748; 0.3818 0.8541 0.6261; 0.3663 0.8510 0.3741; 0.3877 0.8527 0.1229; 0.4388 0.5868 0.8215; 0.3165 0.5944 0.5722; 0.4393 0.5905 0.3200; 0.3177 0.5892 0.0729; 0.3644 0.3574 0.8815; 0.3659 0.3325 0.6401; 0.3464 0.3733 0.3859; 0.3786 0.3515 0.1264; 0.4330 0.0876 0.8190; 0.3136 0.0812 0.5603; 0.4394 0.0754 0.3082; 0.3121 0.0850 0.0668; 0.1234 0.8930 0.8740; 0.1314 0.8946 0.6252; 0.1148 0.8939 0.3780; 0.1470 0.8755 0.1360; 0.1842 0.6582 0.8216; 0.0656 0.6606 0.5705; 0.1822 0.6558 0.3274; 0.0669 0.6537 0.0735; 0.1217 0.3952 0.8751; 0.1301 0.3979 0.6252; 0.1091 0.3907 0.3755; 0.1326 0.3887 0.1259; 0.1841 0.1606 0.8187; 0.0646 0.1590 0.5713; 0.1849 0.1572 0.3135; 0.0612 0.1689 0.0577"}}, "notes_on_the_results": {"doubts": ["The methods disagree widely on the polar phase's e33, in C/m²: from -1.03 to -0.41.", "In every method the tetragonal cell has distorted with the cell's own period, and only 4 to 43% of the Hf and Zr that could have eight bonds keep them. That can halve its permittivity.", "In r²SCAN+rVV10 the tetragonal cell would deform if it were wholly free, so its permittivity is only that of a held cell. The other methods weren't tested for that.", "The methods disagree widely on the tetragonal phase's mean static permittivity: from 28.2 to 50.5."]}, "run_times": ["one phase's search with PET-MAD, and its r²SCAN+rVV10 relaxations in our DFT code, 6 runs (96 atoms): 214 to 975 s each on 8 vCPUs (AMD EPYC).", "r²SCAN+rVV10 relaxations and responses to fields and strains, for 3 phases, in our DFT code (96 atoms): 5,930 s on 16 vCPUs (AMD EPYC).", "the phases relaxed again in r²SCAN, in our DFT code, with steps from PET-MAD (96 atoms): 332 s on 8 vCPUs (AMD EPYC).", "r²SCAN relaxations and responses to fields and strains, for 3 phases, in our DFT code (96 atoms): 3,009 s on 16 vCPUs (AMD EPYC).", "the phases relaxed again in PBEsol, in our DFT code, with steps from PET-MAD (96 atoms): 232 s on 8 vCPUs (AMD EPYC).", "PBEsol relaxations and responses to fields and strains, for 3 phases, in our DFT code (96 atoms): 1,983 s on 16 vCPUs (AMD EPYC).", "the phases relaxed again in LDA, in our DFT code, with steps from PET-MAD (96 atoms): 197 s on 8 vCPUs (AMD EPYC).", "LDA relaxations and responses to fields and strains, for 3 phases, in our DFT code (96 atoms): 1,951 s on 16 vCPUs (Intel Xeon).", "HSE06 relaxations and responses to fields and strains, for 3 phases, in our DFT code (96 atoms): 595 s on one H200."]}